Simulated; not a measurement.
{"title": "Zn dissolved in Ru₂Al₃", "series": ["Guests in Ru₂Al₃, on the Al site", "Guests in Ru₂Al₃, on the Ru site", "Zn in intermetallic compounds, on a host atom's site"], "method": "Plane-wave PAW DFT in our DFT code, in a neutral periodic cell of the ideal crystal, of fixed size, at 0 K, with no zero-point energy or spin–orbit coupling. The learned potential PET-MAD-S 1.6 proposed starting structures, and gives none of the values. r²SCAN relaxed them with quicker settings: a 2×2×2 k-mesh, a smearing of 0.2 eV, coarser grids, larger cores for a host's late metals, and plane waves that fade out around 390 eV. r²SCAN's energies are single points at those structures, on a 5×5×5 mesh (interpolated from a coarser one) with that cutoff at 450 eV and a search for lower electronic and magnetic states, and are extrapolated from a smearing of 0.1 eV to none. PBEsol, RPBE and optB86b-vdW gave single points on the coarse mesh, with spin only where r²SCAN has moments and with those structures stretched to each one's own lattice, and take r²SCAN's correction for the mesh.", "definitions": "A solution energy is that of putting one guest atom in the crystal, and is positive where that costs energy. The guest comes from hexagonal close-packed Zn. A removed host atom goes to a reservoir at either of two limits. Each is where the host meets that pure element (hexagonal close-packed Ru; face-centred cubic Al) or, if that comes first, where the other element's vacancies cost nothing. Each method has its own limits, which are named as in r²SCAN. These are outer bounds, which ignore antisites, the host's other compounds and any that the guest would form. A relaxation volume is by how much the defect would swell the crystal at a fixed shape (which the bulk modulus also assumes), from the cell's pressure. The strain energy is roughly what that swelling would take off the solution energy, and hasn't been taken off. A route's highest saddle includes the making of any vacancy, and so is its activation energy in equilibrium, along its easiest direction. Routes and sites that aren't listed aren't compared, and may be lower.", "known_errors": "These solution energies haven't been checked against measurements. In compounds, activation energies were on average 51% off the measured ones, and 9 of 10 were too high. That misses our mark for the values. In tests, a final mesh 1.6 times as dense moved 9 solution energies by 0.03 eV on average (0.9% of their size, and 0.06 eV at most). Cells of twice the size moved 15 solution energies by 0.05 eV on average (1.4% of their size, and 0.19 eV at most). VASP in our DFT code's place moved 9 solution energies by 0.01 eV on average (0.3% of their size, and 0.03 eV at most).", "doubts": ["Some of these results are doubtful; see the notes after them."], "host": {"name": "Ru₂Al₃", "structure": "Os₂Al₃ type", "space_group": "I4/mmm (139)", "r²SCAN lattice constants, Å": [3.077, 3.077, 14.287], "r²SCAN bulk modulus, GPa": 194, "supercell": "125 sites, at least 13.01 Å from their images", "formation energy, eV per atom": {"r²SCAN": -0.77, "PBEsol": -0.67, "RPBE": -0.67, "optB86b-vdW": -0.67}, "r²SCAN mean Bader charges, e": {"Ru": -2.96, "Al": 1.98}, "r²SCAN chemical potentials, in eV from the pure elements'": {"Ru-rich": {"Ru": 0.0, "Al": -1.28}, "Al-rich": {"Ru": -1.91, "Al": 0.0}}}, "sites": {"on the Ru site": {"solution energy, eV": {"against pure Ru": {"r²SCAN": 1.62, "PBEsol": 1.48, "RPBE": 1.58, "optB86b-vdW": 1.56}, "Ru-rich": {"r²SCAN": 1.62, "PBEsol": 1.48, "RPBE": 1.58, "optB86b-vdW": 1.56}, "Al-rich": {"r²SCAN": -0.3, "PBEsol": -0.2, "RPBE": -0.11, "optB86b-vdW": -0.11}}, "agreement": "r²SCAN, PBEsol, RPBE and optB86b-vdW put its value against pure Ru from 1.48 to 1.62 eV, a spread of 9% of r²SCAN's value.", "in r²SCAN": {"guest's nearest atoms' distances, Å": {"Al": [2.64, 2.64, 2.64, 2.64, 2.71, 2.71, 2.71, 2.71, 3.09], "Ru": [2.79, 3.02, 3.02, 3.02, 3.02]}, "guest's Bader charge, e": -0.64, "guest's Bader volume, Å³": 16.2, "guest's moment, μB": 0.0, "relaxation volume, Å³": 2.9, "those distances in the perfect crystal, Å": {"Al": [2.51, 2.51, 2.51, 2.51, 2.65, 2.65, 2.65, 2.65, 2.86], "Ru": [3.02, 3.08, 3.08, 3.08, 3.08]}, "guest's distance from the site, Å": 0.12, "largest move of a host atom, Å": 0.13, "strain energy of the fixed cell, eV": 0.0, "atoms around the guest (x y z from it, Å)": "Al -1.57 1.57 1.43; Al 1.57 1.57 1.43; Al 1.57 -1.57 1.43; Al -1.57 -1.57 1.43; Al 1.62 1.62 -1.45; Al -1.62 1.62 -1.45; Al 1.62 -1.62 -1.45; Al -1.62 -1.62 -1.45; Ru 0.00 0.00 -2.79; Ru 0.00 3.01 0.12; Ru 3.01 0.00 0.12; Ru 0.00 -3.01 0.12; Ru -3.02 0.00 0.12; Al 0.00 0.00 3.09"}}, "on the Al site": {"solution energy, eV": {"against pure Al": {"r²SCAN": 1.28, "PBEsol": 1.16, "RPBE": 1.2, "optB86b-vdW": 1.16}, "Ru-rich": {"r²SCAN": 0.01, "PBEsol": 0.04, "RPBE": 0.08, "optB86b-vdW": 0.05}, "Al-rich": {"r²SCAN": 1.28, "PBEsol": 1.16, "RPBE": 1.2, "optB86b-vdW": 1.16}}, "agreement": "r²SCAN, PBEsol, RPBE and optB86b-vdW put its value against pure Al from 1.16 to 1.28 eV, a spread of 9% of r²SCAN's value.", "in r²SCAN": {"guest's nearest atoms' distances, Å": {"Ru": [2.57, 2.57, 2.57, 2.57, 2.86], "Al": [2.62, 2.62, 2.62, 2.62, 2.84, 3.07, 3.07, 3.07, 3.07]}, "guest's Bader charge, e": -0.06, "guest's Bader volume, Å³": 12.6, "guest's moment, μB": 0.0, "relaxation volume, Å³": -0.6, "those distances in the perfect crystal, Å": {"Ru": [2.51, 2.51, 2.51, 2.51, 2.86], "Al": [2.7, 2.7, 2.7, 2.7, 2.77, 3.08, 3.08, 3.08, 3.08]}, "guest's distance from the site, Å": 0.09, "largest move of a host atom, Å": 0.09, "strain energy of the fixed cell, eV": 0.0, "atoms around the guest (x y z from it, Å)": "Ru -1.54 1.54 1.36; Ru -1.54 -1.54 1.36; Ru 1.54 1.54 1.36; Ru 1.54 -1.54 1.36; Al 1.51 -1.51 -1.52; Al 1.51 1.51 -1.52; Al -1.51 1.51 -1.52; Al -1.51 -1.51 -1.52; Al 0.00 0.00 2.84; Ru 0.00 0.00 -2.86; Al 3.07 0.00 0.10; Al 0.00 3.07 0.10; Al 0.00 -3.07 0.10; Al -3.07 0.00 0.10", "each Wyckoff site's energy over the lowest, with the quicker settings, eV": [["2a", 0.18], ["4e", 0.0]]}}}, "compared": {"Ru-rich": {"lowest of these sites": {"r²SCAN": "Al site", "PBEsol": "Al site", "RPBE": "Al site", "optB86b-vdW": "Al site"}, "each route's highest saddle over the guest on its lowest site, eV": {"by Ru vacancies": {"r²SCAN": 7.21, "PBEsol": 6.79, "RPBE": 6.53, "optB86b-vdW": 6.69}, "by Al vacancies": {"r²SCAN": 2.92, "PBEsol": 2.86, "RPBE": 2.56, "optB86b-vdW": 2.66}}, "lowest of these routes": {"r²SCAN": "by Al vacancies", "PBEsol": "by Al vacancies", "RPBE": "by Al vacancies", "optB86b-vdW": "by Al vacancies"}}, "Al-rich": {"lowest of these sites": {"r²SCAN": "Ru site", "PBEsol": "Ru site", "RPBE": "Ru site", "optB86b-vdW": "Ru site"}, "each route's highest saddle over the guest on its lowest site, eV": {"by Ru vacancies": {"PBEsol": 3.67, "RPBE": 3.35, "optB86b-vdW": 3.5}, "by Al vacancies": {"r²SCAN": 5.77, "PBEsol": 5.33, "RPBE": 4.99, "optB86b-vdW": 5.05}}, "lowest of these routes": {"r²SCAN": "by Ru vacancies", "PBEsol": "by Ru vacancies", "RPBE": "by Ru vacancies", "optB86b-vdW": "by Ru vacancies"}}}, "notes_on_the_results": {"doubts": ["The route by Ru vacancies has doubts, which its own record lists.", "The route by Al vacancies has doubts, which its own record lists."]}, "run_times": ["r²SCAN relaxation of the perfect supercell, in our DFT code (125 atoms): 48 s on 16 vCPUs (AMD EPYC).", "r²SCAN single points at the full cutoff, on the fine mesh with a search for lower electronic states, and on the coarse mesh, in our DFT code, 3 runs (125 atoms): 29 to 31 s each on one H100.", "single points in PBEsol, RPBE, optB86b-vdW, in our DFT code, 3 runs (125 atoms): 10 to 12 s each on one H100.", "relaxations of a reference crystal or molecule in each functional, in our DFT code, 8 runs (1 to 5 atoms): 5 to 53 s each on 8 vCPUs (AMD EPYC).", "a search for single sites' forms with the learned potential PET-MAD-S 1.6, which only proposes structures, 2 runs (125 atoms): 115 to 195 s each on 4 vCPUs (AMD EPYC).", "r²SCAN relaxations of one site, in our DFT code, 2 runs (125 atoms): 63 to 112 s each on 8 vCPUs (AMD EPYC 9755, Intel Xeon 6975P-C)."]}